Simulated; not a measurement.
{"formula": "Tb3CuSiSe7", "space_group": "P6_3", "property": "point defect", "of": {"defect": "Al on Si's site"}, "method": {"name": "r²SCAN supercell at one k-point, searched from several starting structures in PBEsol, corrected for its size, and set against HSE06's band edges", "program": "VASP 6.6.1, with our DFT code for the band edges and the permittivity, and pydefect 0.10.1 for the correction", "known_error": "Twenty-four acceptors' levels were 0.26 eV from measured ones on average, and mostly too deep; formation energies were 0.5 eV off for Schottky and Frenkel pairs, nearly all in halides, and a like calculation of neutral oxygen vacancies was 0.8 eV off."}, "notes": ["Charges from +1 to −1 were calculated, in a supercell of 48 atoms whose images lie 10.3 Å apart. There, at one mean-value k-point, away from Γ, VASP relaxed eight defect structures with PBEsol, and then, with r²SCAN, the best at each charge that the defect held. A relaxation stops, often at its first step in the second functional, once it is predicted to gain under 4 meV more in the first or 8 meV in the second, and that gain is counted. One that runs out of steps may have up to 50 meV left. The size correction (after Kumagai and Oba) uses a static permittivity of 15.8 to 17.4 by axis.", "Aligned by the mean electrostatic potential, HSE06's valence-band top lies 0.39 eV below r²SCAN's, and its conduction-band bottom 0.12 eV above r²SCAN's, whose gap is 1.84 eV with the supercell's settings. The 4f electrons of Tb are held in the core, so any band edge, level or trapping that they would bring is left out. Unless it is said below, a deep level stays put while those edges move, so its depth changes by that edge's shift.", "Only the nearest neighbours are listed, so longer bonds may be left out.", "The remaining notes are on the crystal's structure and ground state.", "Tb is calculated as trivalent, with its 4f electrons held in the core, so their moment and levels are left out. Its PAW file is pslibrary's, regenerated with an added f projector that was set by agreement with VASP.", "r²SCAN puts Cu's and Ag's filled d levels too high, so such a compound's gap is typically 0.6 to 1.1 eV too narrow, and can close."], "structure": {"cell": {"a": 10.329, "c": 6.017}, "sites": [["Tb", "6c", 0.1328, 0.3562, 0], ["Cu", "2a", 0, 0, 0.452], ["Si", "2b", "1/3", "2/3", 0.5903], ["Se", "2b", "1/3", "2/3", 0.2162], ["Se", "6c", 0.0985, 0.2595, 0.468], ["Se", "6c", 0.1017, 0.5794, 0.7425]], "relaxed_in": "r²SCAN", "starting_structure": "a calculated one from the Materials Project"}, "values": {"host_band_gap_eV": 2.35, "stable_charges": [0, -1], "transition_levels": [{"charges": "0/-1", "above_valence_band_eV": 0.04, "below_conduction_band_eV": 2.31, "kind": "shallow acceptor"}], "formation_energy_with_fermi_level_at_valence_band_top_eV": {"0": 1.0, "-1": 1.04}, "formation_energy_with_fermi_level_in_mid_gap_eV": -0.14, "growth_for_these_energies": {"favours_the_defect": "most", "chemical_potentials_from_elements_at_0_K_eV": {"Al": -2.31, "Si": -1.35}, "in_equilibrium_with": ["solid Tb₂Se₃ (structure by analogy)", "solid Tb₈Se₁₅ from the Materials Project", "solid CuAlSe₂ from the Materials Project"]}}, "ground_state": {"method": "r²SCAN", "program": "our DFT code", "energy_above_hull_meV_per_atom": 0, "magnetic_order_without_4f_moments": "none"}, "notes_on_the_results": {"notes": ["The level (0/−1) is shallow: no deeper state of its hole was found by a search that began in PBEsol, and a hydrogen-like model with a calculated band mass of 0.85 free-electron masses binds it by roughly 0.043 eV.", "At a charge of −1, it has 4 Se at 2.33 to 2.38 Å, where Si had 4 Se at 2.25 to 2.28 Å.", "With the Fermi level less than 1.31 eV below the conduction-band bottom its energy is below zero, so it would form until it had pushed the Fermi level back."]}, "run_times": {"this_property": ["Our DFT code, r²SCAN single point (24 atoms, 36 k-points): 37 s on 4 vCPUs (Intel Xeon).", "Our DFT code, HSE06 single point with band energies (24 atoms, 36 k-points, bands at 2 k-points): 7.5 min on 32 vCPUs (Intel Xeon).", "Our DFT code, r²SCAN single point with band energies (24 atoms, 45 k-points, bands at 4 k-points): 41 s on 4 vCPUs (Intel Xeon).", "Our DFT code, r²SCAN DFPT Γ-point phonons, permittivity and Born charges with their ground state (24 atoms, 45 k-points, 288-point k-mesh for the field's response in a reduced basis): 69 min on 16 vCPUs (AMD EPYC).", "pydefect, finite-size charge corrections, 8 runs: 2 to 3 s each on 4 vCPUs, summing to 21 s.", "Its runs, timed or not, include those on the perfect crystal, and any on an element, but not those behind its hull of competing phases."]}}